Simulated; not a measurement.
{"series": "Pt adatoms on free-standing monolayers", "what_changes": "the monolayer", "about": "These values are gathered from the members' own records, and the series may have further members that aren't given here. A pair of members is compared in the methods that have both. The methods disagree on it if two put it in opposite orders, each by more than any stated margin, and it's otherwise too close to tell if one is within that margin. Signs are counted likewise. A percentage is null where the mean size is within the margin. Agreement between methods doesn't show that they're right.", "quantities": [{"quantity": "barrier for hopping, in the easiest direction, in eV", "methods_and_checks": ["Plane-wave PAW in the DFT code. Sites and paths were searched on a learned potential that was corrected to each member's first method, and were converged in every semilocal one, while any hybrid's values are single points. A barrier for hopping is the highest saddle on the lowest route that was found from the adatom's lowest site to a copy of it, less that site's energy. On flat faces, mostly of metals, r²SCAN+rVV10's barriers have a median error of 26% against 87 measurements, which misses our mark of 20%. Only 9 of them weren't on metals."], "members": [{"member": "graphene", "r²SCAN+rVV10": 0.176, "rev-vdW-DF2": 0.154, "PBEsol": 0.159}, {"member": "monolayer 1T-HfSe₂", "r²SCAN+rVV10": 0.603, "rev-vdW-DF2": 0.541, "PBEsol": 0.639, "HSE06": 0.633}, {"member": "monolayer 1T-HfS₂", "r²SCAN+rVV10": 0.607, "rev-vdW-DF2": 0.55, "PBEsol": 0.666, "HSE06": 0.641}, {"member": "monolayer 1T-PtSe₂", "r²SCAN+rVV10": 0.091, "rev-vdW-DF2": 0.086, "PBEsol": 0.159, "HSE06": 0.094}, {"member": "monolayer 1T-PtS₂", "r²SCAN+rVV10": 0.177, "rev-vdW-DF2": 0.144, "PBEsol": 0.1, "HSE06": 0.22}, {"member": "monolayer 1T-SnS₂", "r²SCAN+rVV10": 1.836, "rev-vdW-DF2": 1.677, "PBEsol": 1.705, "HSE06": 1.811}, {"member": "monolayer 1T-ZrS₂", "r²SCAN+rVV10": 0.661, "rev-vdW-DF2": 0.623, "PBEsol": 0.731, "HSE06": 0.698}, {"member": "monolayer MoSe₂", "r²SCAN+rVV10": 0.676, "rev-vdW-DF2": 0.574, "PBEsol": 0.695, "HSE06": 0.636}, {"member": "monolayer MoS₂", "r²SCAN+rVV10": 0.653, "rev-vdW-DF2": 0.589, "PBEsol": 0.698, "HSE06": 0.633}, {"member": "monolayer MoTe₂", "r²SCAN+rVV10": 0.734, "rev-vdW-DF2": 0.6, "PBEsol": 0.709, "HSE06": 0.661}, {"member": "monolayer WSe₂", "r²SCAN+rVV10": 0.599, "rev-vdW-DF2": 0.499, "PBEsol": 0.628, "HSE06": 0.543}, {"member": "monolayer WS₂", "r²SCAN+rVV10": 0.564, "rev-vdW-DF2": 0.498, "PBEsol": 0.718, "HSE06": 0.464}, {"member": "monolayer h-BN", "r²SCAN+rVV10": 0.659, "rev-vdW-DF2": 0.725, "PBEsol": 0.787, "HSE06": 0.693}], "agreement": {"margin": 0.02, "all methods": {"on_each_member's_sign": {"agree": 13, "disagree": 0}, "on_each_pair's_order": {"agree": 50, "disagree": 7, "too_close_to_tell": 21}}, "rev-vdW-DF2 against r²SCAN+rVV10": {"on_each_member's_sign": {"agree": 13, "disagree": 0}, "on_each_pair's_order": {"agree": 64, "disagree": 2, "too_close_to_tell": 12}, "mean_difference": -0.0597, "mean_absolute_difference_as_percent_of_the_mean_size": 11.3, "mean_absolute_difference_in_changes_between_members_as_percent_of_their_mean_size": 16.4}, "PBEsol against r²SCAN+rVV10": {"on_each_member's_sign": {"agree": 13, "disagree": 0}, "on_each_pair's_order": {"agree": 55, "disagree": 7, "too_close_to_tell": 16}, "mean_difference": 0.0275, "mean_absolute_difference_as_percent_of_the_mean_size": 10.7, "mean_absolute_difference_in_changes_between_members_as_percent_of_their_mean_size": 22.1}, "HSE06 against r²SCAN+rVV10": {"on_each_member's_sign": {"agree": 12, "disagree": 0}, "on_each_pair's_order": {"agree": 50, "disagree": 2, "too_close_to_tell": 14}, "mean_difference": -0.0111, "mean_absolute_difference_as_percent_of_the_mean_size": 6.3, "mean_absolute_difference_in_changes_between_members_as_percent_of_their_mean_size": 14.7}}}, {"quantity": "adsorption energy, in eV", "methods_and_checks": ["Plane-wave PAW in the DFT code. Sites and paths were searched on a learned potential that was corrected to each member's first method, and were converged in every semilocal one, while any hybrid's values are single points. An adsorption energy is from the clean slab and the free atom, and is negative where the atom binds. Against 26 measured adsorption energies of metal atoms, nearly all on metals, r²SCAN+rVV10's median error is 26% (0.53 eV; always guessing the measured median gives 15%), and it binds too strongly in 21. That misses our mark of 10%."], "members": [{"member": "graphene", "r²SCAN+rVV10": -1.741, "rev-vdW-DF2": -1.869, "PBEsol": -2.115}, {"member": "monolayer 1T-HfSe₂", "r²SCAN+rVV10": -4.71, "rev-vdW-DF2": -4.697, "PBEsol": -5.397, "HSE06+D3(BJ)": -4.598}, {"member": "monolayer 1T-HfS₂", "r²SCAN+rVV10": -4.627, "rev-vdW-DF2": -4.61, "PBEsol": -5.355, "HSE06+D3(BJ)": -4.475}, {"member": "monolayer 1T-PtSe₂", "r²SCAN+rVV10": -3.126, "rev-vdW-DF2": -3.216, "PBEsol": -3.668, "HSE06+D3(BJ)": -2.91}, {"member": "monolayer 1T-PtS₂", "r²SCAN+rVV10": -3.241, "rev-vdW-DF2": -3.279, "PBEsol": -3.685, "HSE06+D3(BJ)": -2.955}, {"member": "monolayer 1T-SnS₂", "r²SCAN+rVV10": -4.972, "rev-vdW-DF2": -5.057, "PBEsol": -5.592, "HSE06+D3(BJ)": -4.721}, {"member": "monolayer 1T-ZrS₂", "r²SCAN+rVV10": -4.977, "rev-vdW-DF2": -4.95, "PBEsol": -5.702, "HSE06+D3(BJ)": -4.815}, {"member": "monolayer MoSe₂", "r²SCAN+rVV10": -2.97, "rev-vdW-DF2": -2.939, "PBEsol": -3.432, "HSE06+D3(BJ)": -2.949}, {"member": "monolayer MoS₂", "r²SCAN+rVV10": -3.106, "rev-vdW-DF2": -3.079, "PBEsol": -3.607, "HSE06+D3(BJ)": -2.999}, {"member": "monolayer MoTe₂", "r²SCAN+rVV10": -3.614, "rev-vdW-DF2": -3.51, "PBEsol": -3.998, "HSE06+D3(BJ)": -3.626}, {"member": "monolayer WSe₂", "r²SCAN+rVV10": -2.673, "rev-vdW-DF2": -2.673, "PBEsol": -3.176, "HSE06+D3(BJ)": -2.693}, {"member": "monolayer WS₂", "r²SCAN+rVV10": -2.787, "rev-vdW-DF2": -2.791, "PBEsol": -3.328, "HSE06+D3(BJ)": -2.725}, {"member": "monolayer h-BN", "r²SCAN+rVV10": -1.706, "rev-vdW-DF2": -1.806, "PBEsol": -2.096, "HSE06+D3(BJ)": -1.492}], "agreement": {"margin": 0.02, "all methods": {"on_each_member's_sign": {"agree": 13, "disagree": 0}, "on_each_pair's_order": {"agree": 71, "disagree": 4, "too_close_to_tell": 3}}, "rev-vdW-DF2 against r²SCAN+rVV10": {"on_each_member's_sign": {"agree": 13, "disagree": 0}, "on_each_pair's_order": {"agree": 76, "disagree": 0, "too_close_to_tell": 2}, "mean_difference": -0.0174, "mean_absolute_difference_as_percent_of_the_mean_size": 1.5, "mean_absolute_difference_in_changes_between_members_as_percent_of_their_mean_size": 5.9}, "PBEsol against r²SCAN+rVV10": {"on_each_member's_sign": {"agree": 13, "disagree": 0}, "on_each_pair's_order": {"agree": 74, "disagree": 0, "too_close_to_tell": 4}, "mean_difference": -0.531, "mean_absolute_difference_as_percent_of_the_mean_size": 15.6, "mean_absolute_difference_in_changes_between_members_as_percent_of_their_mean_size": 11.3}, "HSE06+D3(BJ) against r²SCAN+rVV10": {"on_each_member's_sign": {"agree": 12, "disagree": 0}, "on_each_pair's_order": {"agree": 61, "disagree": 2, "too_close_to_tell": 3}, "mean_difference": 0.129, "mean_absolute_difference_as_percent_of_the_mean_size": 3.8, "mean_absolute_difference_in_changes_between_members_as_percent_of_their_mean_size": 10.1}}}]}